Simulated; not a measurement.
{"formula": "ScNb2C3", "space_group": "Pnma", "property": "electric field gradients and quadrupole couplings", "method": {"name": "r²SCAN", "program": "dft", "known_error": "In our tests on 74 crystals, 83 quadrupole couplings of various elements lay typically 10% from the measured ones, and within 25% four times in five, though small ones can be far off."}, "notes": ["The gradients are for atoms at rest. Vzz is the tensor's principal value of largest size. A coupling is the size of eQVzz/h, for the isotope's tabulated quadrupole moment Q (Stone, IAEA, INDC(NDS)-0833, 2021). A site's number counts its element's sites in the structure's order."], "caution": "Some of these results are doubtful; see the notes after them.", "structure": {"cell": {"a": 6.381, "b": 4.516, "c": 9.573}, "sites": [["Sc", "4c", 0.1256, 0.25, 0.0811], ["Nb", "4c", 0.122, 0.25, 0.751], ["Nb", "4c", 0.1259, 0.25, 0.4162], ["C", "4c", 0.3672, 0.25, 0.5874], ["C", "4c", 0.3763, 0.25, 0.2502], ["C", "4c", 0.3782, 0.25, 0.915]], "relaxed_in": "r²SCAN", "starting_structure": "a calculated one from the Alexandria database"}, "values": {"sites": {"Sc": {"Vzz_1e21_V_per_m2": 0.63, "asymmetry": 0.95, "isotope": "45Sc", "quadrupole_coupling_size_MHz": 3.36, "highest_NQR_line_MHz": 0.649}, "Nb1": {"Vzz_1e21_V_per_m2": -3.27, "asymmetry": 0.2, "Vzz_axis": "at 12° to its shortest bond (to C)", "isotope": "93Nb", "quadrupole_coupling_size_MHz": 25.3, "highest_NQR_line_MHz": 4.21}, "Nb2": {"Vzz_1e21_V_per_m2": -2.26, "asymmetry": 0.06, "Vzz_axis": "at 19° to its shortest bond (to C)", "isotope": "93Nb", "quadrupole_coupling_size_MHz": 17.5, "highest_NQR_line_MHz": 2.92}, "C1": {"Vzz_1e21_V_per_m2": -0.07, "asymmetry": 0.88}, "C2": {"Vzz_1e21_V_per_m2": -0.26, "asymmetry": 0.32}, "C3": {"Vzz_1e21_V_per_m2": -0.19, "asymmetry": 0.96}}}, "ground_state": {"method": "r²SCAN", "program": "dft", "energy_above_hull_meV_per_atom": 0, "magnetic_order": "none"}, "notes_on_the_results": {"notes": ["At Nb2, a coarser mesh of k-points changes the gradient by 7%.", "By Löwdin's projections, Nb1's d orbitals hold 3.84 electrons, and dxy + dx²−y² − (dxz + dyz)/2 − dz² is −0.03, with z along the axis of Vzz; Nb2's d orbitals hold 3.85 electrons, and dxy + dx²−y² − (dxz + dyz)/2 − dz² is −0.04, with z along the axis of Vzz. These counts move charge from anions to cations, so they compare only between sites with like neighbours, and to about 0.03 electron. A positive imbalance makes Vzz more positive, but uneven p orbitals, which aren't counted, often outweigh it.", "At Sc, C1, C2 and C3, a coarser mesh of k-points may change the gradient by up to a quarter, or by 0.04 × 10²¹ V/m² where it is small.", "Where the asymmetry is near 1, Vzz's sign and axis say little."]}, "run_times": {"this_property": ["r²SCAN single point with electric field gradients, 2 runs (24 atoms): 15 s (320 k-points) and 20 s (700 k-points) on 16 vCPUs (AMD EPYC).", "r²SCAN single point (24 atoms, 320 k-points): 21 s on 16 vCPUs (AMD EPYC).", "Together these used 15 vCPU-minutes."]}}